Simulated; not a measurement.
{"formula": "Sr2Pt7", "space_group": "R-3m", "property": "optical response and colour of a metal", "method": {"name": "r²SCAN", "program": "dft", "known_error": "In our tests on 21 metals, its reflectance near 633 nm missed the measured one by 4 percentage points in the median, but by 19 to 28 in copper, TiN and AuAl₂, and in an earlier test by 38 in VN."}, "notes": ["The spectrum is that of independent particles, without local fields or spin–orbit coupling. The free electrons' damping isn't calculated, but taken as 0.1 eV. The transitions between bands are smeared by 0.1 eV, and their lifetimes, which would smooth peaks and dips, are left out.", "A reflectance is a flat surface's at normal incidence, and the colour is that of its mirror reflection in daylight. They and ε are means over polarisations. The film is free-standing and has that mean ε, and the sunlight is AM1.5G. The sphere is far smaller than the wavelength, and a value for a range is a mean over photon energy.", "The lowest plasmon is taken as the first energy at which ε₁ rises through zero with an ε₂ under 2, or under 5 if that zero is sharp."], "values": {"unscreened_plasma_energy_of_free_electrons_eV": 3.57, "least_unscreened_plasma_energy_over_polarisations_eV": 2.85, "polarisation_of_plasmon_and_onset": "across c", "lowest_plasmon_eV": null, "interband_onset_eV": null, "reflectance_percent": {"450 nm": 58, "550 nm": 62, "633 nm": 64, "650 nm": 65}, "permittivity_at_633_nm": {"ε1": -10, "ε2": 23}, "interband_ε2": {"0.5 eV": 85, "0.75 eV": 52, "1 eV": 44, "1.25 eV": 37, "1.5 eV": 34, "2 eV": 22, "3 eV": 10, "5 eV": 5.5}, "plasmonic_quality_−ε1/ε2_at_633_nm": 0.45, "colour_CIELAB": {"L*": 83, "a*": 0, "b*": 4, "C*": 4}, "sunlight_absorbed_by_an_opaque_piece_percent": 36, "daylight_through_a_10_nm_film_percent": 22, "width_of_hyperbolic_range_eV": 0.0, "absorption_of_a_small_sphere_in_water_um2_per_um3": {"400 to 700 nm": 17, "700 to 1350 nm": 4.2}, "mean_interband_ε2_from_800_to_2500_nm": 46}, "structure": {"cell": {"a": 5.478, "c": 39.66}, "sites": [["Sr", "6c", 0, 0, 0.3513], ["Sr", "6c", 0, 0, 0.4487], ["Pt", "3a", 0, 0, 0], ["Pt", "6c", 0, 0, 0.1124], ["Pt", "6c", 0, 0, 0.2222], ["Pt", "9d", 0.5, 0, 0.5], ["Pt", "18h", 0.166, 0.834, 0.7231]], "relaxed_in": "r²SCAN", "starting_structure": "a calculated one from the Alexandria database"}, "ground_state": {"method": "r²SCAN", "program": "dft", "energy_above_hull_meV_per_atom": 0, "magnetic_order": "none"}, "notes_on_the_results": {"notes": ["The free electrons' plasma energy is 3.57 eV (3.9 across c and 2.9 along c). The plasmon is given for light polarised across c, where the crystal conducts best. That polarisation's ε₁ first rises through zero at 6.39 eV, but with an ε₂ of 3.6 that is too damped to count as a plasmon. With such a loss a zero counts only if its width is under a fifth of its energy, and this one's width is 3.28 eV. That polarisation has no plasmon up to 24 eV.", "For light polarised across c, the ε₂ of the transitions between bands is already over 1 at 0.3 eV, the lowest energy that is looked at, so no onset is given.", "At 633 nm, by axis, ε is −5.7 + 21i across c and −20 + 28i along c. Depending on the polarisation, it reflects 60% across c and 74% along c, a contrast of 14 points.", "The absorption of a small sphere of it in water has no strong, clear peak between 0.5 and 5 eV, but rises to 84 μm² per μm³ by 5 eV. The sphere's plasmon needs ε₁ near −3.5 and a small ε₂.", "From 6.33 eV to 6.39 eV, ε₁ is negative for one polarisation and positive for another. But to count as hyperbolic it has to be larger in size than ε₂ in both, and no such range is 0.05 eV wide. Within that stretch it comes nearest at 6.36 eV, where ε is −0.07 + 3.6i across c and 0.06 + 3.4i along c."]}, "run_times": {"this_property": ["r²SCAN single point with independent-particle optics (18 atoms, 242 k-points, 121-point k-mesh for the optics, 338 bands, k·p interpolation between the k-points): 2.0 min on 16 vCPUs (Intel Xeon)."]}}